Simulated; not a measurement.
{"formula": "Sc4Hf3NbN8", "space_group": "R-3m", "property": "relaxed structure and formation energy", "method": {"name": "r²SCAN", "program": "dft", "known_error": "On compounds other than oxides and halides in our tests, it missed measured formation enthalpies by 0.06 eV per atom and volumes by 1.6% on average. Its competing phases and elements may have used any of our builds. Put on one zero, their energies agreed within 0.13 meV per atom in nine of ten, but about one magnetic run in fifty ended in another state."}, "notes": ["A learned potential took the relaxation's first steps, and DFT finished it. No distortion of lower symmetry was looked for, except any that an order of spins or orbitals brings, so the crystal may be unstable against one.", "The values with spin–orbit coupling rest on a further run, with no atom moved. All the others leave it out.", "The hull is built from a list of measured and predicted phases of these elements, in the same method. Most of those were relaxed by a learned potential and then loosely by DFT, which in a few left the potential's cell as it was.", "In our tests the cohesive energies of 22 transition metals missed by 0.4 eV per atom on average, and a compound carries its elements' errors in proportion.", "The states at the Fermi level are averaged over about 0.1 eV.", "A label such as Sc1 counts that element's sites, in the structure's order.", "Our list of phases has no other structure of this formula, so none was compared."], "structure": {"cell": {"a": 6.342, "c": 15.607}, "sites": [["Sc", "3a", 0, 0, 0], ["Sc", "9e", 0.5, 0, 0], ["Hf", "9d", 0.5, 0, 0.5], ["Nb", "3b", 0, 0, 0.5], ["N", "6c", 0, 0, 0.2483], ["N", "18h", 0.1658, 0.8342, 0.0842]], "relaxed_in": "r²SCAN", "before_relaxation": {"source": "a calculated one from the Alexandria database", "space_group": "R-3m", "cell": {"a": 6.37, "c": 15.667}, "sites": [["Sc", "3a", 0, 0, 0], ["Sc", "9e", 0.5, 0, 0], ["Hf", "9d", 0.5, 0, 0.5], ["Nb", "3b", 0, 0, 0.5], ["N", "6c", 0, 0, 0.2481], ["N", "18h", 0.1653, 0.8347, 0.0843]]}}, "values": {"formation_energy_eV_per_atom": -2.014, "energy_above_hull_meV_per_atom": 38, "cohesive_energy_eV_per_atom": 7.01, "band_gap_eV": 0.0, "states_at_fermi_level_per_eV_per_atom": 0.26, "unenhanced_sommerfeld_coefficient_mJ_per_K2_per_mol_of_atoms": 0.6, "density_g_per_cm3": 8.43, "volume_Å3_per_atom": 11.33, "magnetic_order": "none", "list_of_orders": [{"order": "parallel spins (0.2 μB on Nb)", "energy_meV_per_magnetic_atom": -7.4}, {"order": "no moments", "energy_meV_per_magnetic_atom": 0}], "formation_energy_with_spin_orbit_eV_per_atom": -2.012, "band_gap_with_spin_orbit_eV": 0.0, "states_at_fermi_level_with_spin_orbit_per_eV_per_atom": 0.26, "dimensions_of_bonding": 3, "is_polar": false, "nearest_neighbours_Å": {"Hf–N": 2.23, "Nb–N": 2.25, "Sc–N": 2.25}, "neighbours": {"Sc1": "6 N at 2.25 Å, 6 Sc at 3.17 Å and 6 Hf at 3.18 Å [ScN₆ octahedron]", "Sc2": "6 N at 2.26 Å, 6 Sc at 3.17 Å, 4 Hf at 3.18 Å and 2 Nb at 3.18 Å [ScN₆ octahedron]", "Hf": "6 N at 2.23 Å, 4 Hf at 3.17 Å, 2 Nb at 3.17 Å and 6 Sc at 3.18 Å [HfN₆ octahedron]", "Nb": "6 N at 2.25 Å, 6 Hf at 3.17 Å and 6 Sc at 3.18 Å [NbN₆ octahedron]", "N1": "3 Hf at 2.23 Å and 3 Sc at 2.26 Å", "N2": "2 Hf at 2.23 Å, 1 Nb at 2.25 Å and 3 Sc (1 at 2.25 and 2 at 2.26 Å)"}, "lowest_mixture_of_other_formulas": [{"formula": "ScHfN2", "space_group": "R-3m", "share_of_atoms": 0.75, "formation_energy_eV_per_atom": -2.111, "structure_is_from": "Alexandria"}, {"formula": "ScNbN2", "space_group": "P6_3/mmc", "share_of_atoms": 0.25, "formation_energy_eV_per_atom": -1.874, "structure_is_by_analogy": true}], "energy_above_that_mixture_meV_per_atom": 38}, "notes_on_the_results": {"notes": ["Through its 6 N, Sc1 shares edges with 6 Sc and 6 Hf, and corners with 6 Nb. Through its 6 N, Sc2 shares edges with 6 Sc, 4 Hf and 2 Nb, and corners with 6 Hf. Through its 6 N, Hf shares edges with 6 Sc, 4 Hf and 2 Nb, and corners with 6 Sc. Through its 6 N, Nb shares edges with 6 Sc and 6 Hf, and corners with 6 Sc.", "The formation energy is relative to hcp Sc (ferromagnetic in r²SCAN, unlike the real metal; the moments lower that metal by about 40 meV per Sc atom), hcp Hf, bcc Nb and N₂ molecules.", "This is the lowest state found from six collinear starts. The list's distances and energies, per Nb, are from rougher runs with fewer k-points, on the structure relaxed from parallel spins. With the two compared states relaxed and with the full k-points, the lowest of them loses its moments."]}, "run_times": {"relaxation_and_ground_state": ["The learned potential PET-MAD, first guess at the structure, which DFT may not use (16 atoms): 10 s on 4 vCPUs (Intel Xeon).", "r²SCAN single point, 5 runs (16 atoms): from 13 s (6×6×6 k-mesh, light settings) to 23 s (6×6×6 k-mesh, spin-polarised, light settings) on 4 vCPUs (AMD EPYC), summing to 92 s.", "r²SCAN single point, 6 runs: from 16 s (16 atoms, 11×11×11 k-mesh) to 49 s (32 atoms, 108 k-points, spin-polarised, light settings) on 16 vCPUs (AMD EPYC), summing to 3.3 min.", "r²SCAN relaxation, 3 runs (16 atoms): from 12 s (6×6×6 k-mesh, 6 steps) to 24 s (11×11×11 k-mesh, 4 steps) on 16 vCPUs (AMD EPYC), summing to 52 s.", "r²SCAN single point with band energies (16 atoms, 6×6×6 k-mesh, bands at 162 k-points): 17 s on 16 vCPUs (AMD EPYC).", "r²SCAN single point with density of states (16 atoms, 5×5×5 k-mesh, 10×10×10 k-mesh for the density of states): 11 s on 16 vCPUs (AMD EPYC).", "r²SCAN+SOC single point with density of states (16 atoms, 5×5×5 k-mesh, 10×10×10 k-mesh for the density of states): 35 s on 16 vCPUs (AMD EPYC).", "Together these used 91 vCPU-minutes."]}}